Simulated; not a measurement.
{"formula": "Y4Ni2Pd", "space_group": "I-42d", "property": "relaxed structure and formation energy", "method": {"name": "r²SCAN", "program": "dft", "known_error": "On alloys and other crystals with few anions or none in our tests, it missed measured formation enthalpies by 0.05 eV per atom and volumes by 1.5% on average. Its competing phases and elements may have used any of our builds. Put on one zero, their energies agreed within 0.13 meV per atom in nine of ten, but about one magnetic run in fifty ended in another state."}, "notes": ["A learned potential took the relaxation's first steps, and DFT finished it. No distortion of lower symmetry was looked for, except any that an order of spins or orbitals brings, so the crystal may be unstable against one.", "The hull is built from a list of measured and predicted phases of these elements, in the same method. Most of those were relaxed by a learned potential and then loosely by DFT, which in a few left the potential's cell as it was.", "In our tests the cohesive energies of 22 transition metals missed by 0.4 eV per atom on average, and a compound carries its elements' errors in proportion.", "The states at the Fermi level are averaged over about 0.1 eV.", "The formation energy is relative to hcp Y (ferromagnetic in r²SCAN, unlike the real metal; the moments lower that metal by about 40 meV per Y atom), ferromagnetic fcc Ni and fcc Pd (ferromagnetic in r²SCAN, unlike the real metal; the moments lower that metal by about 10 meV per Pd atom).", "Our list of phases has no other structure of this formula, so none was compared."], "values": {"formation_energy_eV_per_atom": -0.398, "energy_above_hull_meV_per_atom": 85, "cohesive_energy_eV_per_atom": 4.67, "band_gap_eV": 0.0, "states_at_fermi_level_per_eV_per_atom": 0.58, "unenhanced_sommerfeld_coefficient_mJ_per_K2_per_mol_of_atoms": 1.36, "density_g_per_cm3": 6.08, "volume_Å3_per_atom": 22.62, "magnetic_order": "none", "dimensions_of_bonding": 3, "is_polar": false, "nearest_neighbours_Å": {"Y–Ni": 2.67, "Y–Pd": 2.82}, "neighbours": {"Y": "4 Ni (2 at 2.67 to 2.77 and 2 at 3.19 to 3.26 Å), 2 Pd at 2.82 and 3.20 Å and 3 Y (1 at 3.41, 1 at 3.43 and 1 at 3.49 Å)", "Ni": "8 Y (4 at 2.67 to 2.77 and 4 at 3.19 to 3.26 Å)", "Pd": "8 Y (4 at 2.82 and 4 at 3.20 Å)"}, "shortest_distances_of_other_pairs_Å": {"Ni–Pd": 3.98}, "lowest_mixture_of_other_formulas": [{"formula": "YNi", "space_group": "Pnma", "share_of_atoms": 0.571, "formation_energy_eV_per_atom": -0.374, "structure_is_from": "the Materials Project"}, {"formula": "Y3Pd", "space_group": "Pnma", "share_of_atoms": 0.286, "formation_energy_eV_per_atom": -0.481, "structure_is_from": "the Materials Project"}, {"formula": "YPd", "space_group": "Cmcm", "share_of_atoms": 0.143, "formation_energy_eV_per_atom": -0.921, "structure_is_from": "the Materials Project"}], "energy_above_that_mixture_meV_per_atom": 85}, "structure": {"cell": {"a": 8.665, "c": 8.437}, "sites": [["Y", "16e", 0.0591, 0.1876, 0.3215], ["Ni", "8d", 0.3775, 0.25, 0.125], ["Pd", "4a", 0, 0, 0]], "relaxed_in": "r²SCAN", "before_relaxation": {"source": "a calculated one from the Alexandria database", "space_group": "I-42d", "cell": {"a": 8.697, "c": 8.509}, "sites": [["Y", "16e", 0.06, 0.1865, 0.3204], ["Ni", "8d", 0.3761, 0.25, 0.125], ["Pd", "4a", 0, 0, 0]]}}, "notes_on_the_results": {"notes": ["No lower state came from starting with parallel or opposed spins."]}, "run_times": {"relaxation_and_ground_state": ["The learned potential PET-OMat, first guess at the structure, which DFT may not use (14 atoms): 16 s on 4 vCPUs (Intel Xeon).", "r²SCAN single point, 6 runs (14 atoms): from 19 s (3×3×3 k-mesh, spin-polarised) to 57 s (5×5×5 k-mesh, spin-polarised, light settings) on 4 vCPUs, summing to 4.0 min.", "r²SCAN single point, 6 runs (14 atoms, 5×5×5 k-mesh, spin-polarised, light settings): 9 to 30 s each on 16 vCPUs, summing to 2.0 min.", "r²SCAN relaxation (14 atoms, 5×5×5 k-mesh, 5 steps): 8 s on 16 vCPUs (AMD EPYC).", "r²SCAN single point with band energies (14 atoms, 192 k-points, bands at 95 k-points): 40 s on 16 vCPUs (Intel Xeon).", "Together these used 62 vCPU-minutes."]}}